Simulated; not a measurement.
{"formula": "Ce2H2ICl3", "space_group": "P3m1", "property": "band gap", "method": {"name": "HSE06, without phonons or spin–orbit coupling", "program": "dft", "known_error": "We have no test on such magnets, and in our tests on 44 magnetic insulators of 3d metals HSE06 missed the measured gap by 0.7 eV on average."}, "notes": ["Spin–orbit coupling, which is left out, splits a partly filled f shell, and may change this gap markedly.", "The remaining notes are on the crystal's structure and ground state.", "r²SCAN leaves the 4f electron of trivalent Ce at the Fermi level, which can make an insulator a metal. A partly filled 4f shell has several states in r²SCAN, and a calculation can end in one that is up to 0.1 eV per atom above the lowest.", "r²SCAN+rVV10 can choose the wrong magnetic order, or give one to a crystal that really has none."], "caution": "The crystal's structure or ground state is in some doubt; see the notes after the results.", "structure": {"cell": {"a": 4.021, "c": 13.504}, "sites": [["Ce", "1a", 0, 0, 0], ["Ce", "1a", 0, 0, 0.4694], ["H", "1b", "1/3", "2/3", 0.4694], ["H", "1c", "2/3", "1/3", 0.9956], ["I", "1b", "1/3", "2/3", 0.8349], ["Cl", "1b", "1/3", "2/3", 0.1279], ["Cl", "1c", "2/3", "1/3", 0.3397], ["Cl", "1c", "2/3", "1/3", 0.5991]], "relaxed_in": "r²SCAN+rVV10", "starting_structure": "a calculated one from the Open Quantum Materials Database"}, "values": {"band_gap_eV": 4.01, "gap_type": null, "least_direct_gap_eV": null, "band_gap_with_spin_orbit_eV": null}, "ground_state": {"method": "r²SCAN+rVV10", "program": "dft", "energy_above_hull_meV_per_atom": 4, "band_gap_eV": 0.54, "band_gap_with_spin_orbit_eV": 0.48, "magnetic_order": "ferromagnetic", "kind_of_order_is_decided_in_this_method": false}, "notes_on_the_results": {"notes": ["Whether the gap is direct is left open, since the calculated cell, of 32 atoms, is nearly 4 copies of a smaller one, whose bands it folds together.", "HSE06 with spin–orbit coupling isn't set up here for magnets. The change that the coupling makes in r²SCAN+rVV10 would leave a gap of 3.95 eV, but what it does to this partly filled shell there needn't hold in HSE06.", "The remaining notes are on the crystal's structure and ground state.", "The magnetic order is undecided, since no other order was obtained on this structure.", "A distortion to a lower symmetry shifts atoms by up to 0.01 Å, which is averaged out in the structure that is given."]}, "run_times": {"this_property": ["HSE06 single point with band energies (32 atoms, 12 k-points, bands at 7 k-points, spin-polarised): 3.0 h on 32 vCPUs (Intel Xeon)."]}}